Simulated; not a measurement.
{"formula": "CuMnAsS4", "space_group": "Imma", "property": "plasma frequency and Fermi velocity", "method": {"name": "r²SCAN", "program": "The DFT code and BoltzTraP2 26.3.1", "known_error": "In our tests on 28 metals, its plasma frequencies missed the measured ones by 13% in the median and were mostly too high, most of all in the magnets Fe and FeSn, at 1.7 and 2.6 times the measured."}, "notes": ["BoltzTraP2 interpolated the bands from 1000 irreducible k-points. The sums over the Fermi surface are at 300 K, without spin–orbit coupling. The plasma frequency is Drude's, unscreened. All electrons are taken to have one mean free path λ, which isn't calculated. Correlations that make electrons heavier are left out.", "These are the figures of the magnetic order that is given, and can change much with that order.", "The remaining notes are on the crystal's structure and ground state.", "Without a U, r²SCAN can turn an insulating sulfide or selenide with moments into a metal, as r²SCAN did GaV₄S₈ in our tests, though most such metals had no gap in HSE06 either.", "r²SCAN can give a metal moments that are too large, or that the real one lacks, and can choose the wrong order."], "structure": {"cell": {"a": 7.084, "b": 7.119, "c": 10.049}, "sites": [["Cu", "4e", 0, 0.25, 0.6216], ["Mn", "4a", 0, 0, 0], ["As", "4c", 0.25, 0.25, 0.25], ["S", "8h", 0, -0.0005, 0.7629], ["S", "8i", 0.2336, 0.25, 0.0022]], "relaxed_in": "r²SCAN", "starting_structure": "a calculated one from the Alexandria database"}, "values": {"plasma_frequency_eV": 2.03, "rms_fermi_velocity_1e5_m_per_s": 2.85, "resistivity_times_mean_free_path_1e-16_ohm_m2": 36.9, "lowest_plasma_frequency_eV": 1.79, "highest_plasma_frequency_eV": 2.42, "resistivity_times_mean_free_path_along_best_axis_1e-16_ohm_m2": 27.9, "resistivity_times_mean_free_path_along_worst_axis_1e-16_ohm_m2": 45.3, "spin_polarisation_of_current_percent": 93}, "ground_state": {"method": "r²SCAN", "program": "dft", "energy_above_hull_meV_per_atom": 58, "magnetic_order": "ferromagnetic"}, "notes_on_the_results": {"notes": ["The plasma frequency is 2.42 eV along a, 1.83 along b and 1.79 along c, with a root mean square of 2.03.", "The resistivity times λ is 27.9 × 10⁻¹⁶ Ω m² along a, 42.9 along b and 45.3 along c, with a harmonic mean of 36.9.", "The mean plasma frequency is 2.00 eV for the majority spin and 0.37 eV for the minority spin, which add in squares. In these sums the two spins have 0.33 and 0.02 states per eV and atom, with root-mean-square velocities of 2.88 and 2.25 × 10⁵ m/s. With one relaxation time, the current's spin polarisation is 93%, in favour of the majority spin."]}, "run_times": {"this_property": ["r²SCAN single point with band energies, 9 runs (14 atoms, 7×7×7 k-mesh, spin-polarised): from 26 s (bands at 58 k-points) to 74 s (bands at 320 k-points) on 16 vCPUs (AMD EPYC), summing to 7.0 min.", "BoltzTraP2, band interpolation and Boltzmann transport, 4 runs (14 atoms, 9 bands): from 4 s (58 irreducible k-points) to 9 s (1,000 irreducible k-points) on 4 vCPUs (AMD EPYC), summing to 22 s.", "Together these used 1.9 vCPU-hours."]}}